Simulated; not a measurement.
{"formula": "NaRa2ReO6", "space_group": "Fm-3m", "property": "spin–orbit splittings at the band edges", "method": {"name": "r²SCAN with spin–orbit coupling", "program": "dft", "known_error": "In our tests on 11 semiconductors with no atom heavier than tellurium, r²SCAN's split-off energies were typically 5% under the measured ones (in Carrier and Wei, arXiv:cond-mat/0403409), while its gaps are usually too narrow, and its spin splittings have had only one test against measurement (Sakano et al., arXiv:1205.3005)."}, "notes": ["The bands, and so the gap, were made self-consistent with spin–orbit coupling, with no atom moved.", "The crystal has an inversion, which with time reversal keeps every level twofold, so no band's spins are split.", "Coordinates of k are in the reciprocal axes of the conventional cell.", "The remaining notes are on the crystal's structure and ground state.", "Nearly all the compounds of Ra from which the hull is built are copies of like elements' compounds, so a missing competing phase is likelier than usual.", "The gap in r²SCAN is typically 20 to 30% too narrow, by our tests."], "caution": "Some of these results are doubtful; see the notes after them.", "structure": {"cell": {"a": 8.432}, "sites": [["Na", "4a", 0, 0, 0], ["Ra", "8c", 0.25, 0.25, 0.25], ["Re", "4b", 0.5, 0.5, 0.5], ["O", "24e", 0.2769, 0, 0]], "relaxed_in": "r²SCAN", "starting_structure": "a guess, made by putting other elements into another crystal's structure, with its cell estimated from like compounds, by learned potentials and a fit to DFT's volumes"}, "values": {"r²SCAN_gap_without_the_coupling_eV": 2.41, "r²SCAN_gap_with_the_coupling_eV": 2.38, "valence_top_at": "near k = (0.06, 0.06, 0.06)", "conduction_bottom_at": "X", "valence_spin_splitting_meV": 0, "valence_spin_splitting_coefficient_α_eV_Å": 0, "conduction_spin_splitting_meV": 0, "conduction_spin_splitting_coefficient_α_eV_Å": 0}, "ground_state": {"method": "r²SCAN", "program": "dft", "energy_above_hull_meV_per_atom": 0, "magnetic_order": "none"}, "notes_on_the_results": {"notes": ["Without the coupling, the valence edge at Γ is a threefold level. With it, the second pair of levels there lies under 1 meV lower than the first, and the third 18 meV lower. The closest fit to one threefold level has a split-off energy of 18 meV. That doesn't count as a value, since without the coupling another level lies 351 meV lower, and the coupling here may be strong enough to mingle the two.", "Without the coupling, the conduction edge isn't a threefold level that lies clear of the other bands, so it gets no split-off energy."]}, "run_times": {"this_property": ["r²SCAN+SOC single point with band energies (10 atoms, 4×4×4 k-mesh, with a search for the band edges over many further k-points): 15 s on 16 vCPUs (AMD EPYC)."]}}